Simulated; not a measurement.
{"formula": "Sr4AlNbO8", "space_group": "P2_1/c", "property": "point defect", "of": {"defect": "Sr vacancy", "site": ["Sr", "4e", 0.3611, 0.7162, 0.7906]}, "method": {"name": "HSE06 supercell at one k-point, with the atoms held where r²SCAN left them after a search in PBEsol, and corrected for its size", "program": "VASP 6.6.1, with our DFT code for the band gap and the permittivities, and pydefect 0.10.1 for the correction", "known_error": "This sort of defect wasn't checked systematically, but donors' levels deeper than 0.1 eV were 0.3 eV from measured ones on average, and anion vacancies' 0.5 eV; it binds localised holes less deeply than our study in r²SCAN, by up to 2 eV in the widest gaps."}, "notes": ["Only the nearest neighbours are listed, so longer bonds may be left out.", "In such a compound of Nb, HSE06's gap may be too wide as well as too narrow, and the levels' depths err with it.", "The remaining notes are on the crystal's structure and ground state.", "In a wide-gap oxide of Ti, V, Nb, Ta, Mo or W, the gap in r²SCAN is typically 0 to 15% below the measured edge of absorption, by our tests."], "caution": "Some of these results are doubtful; see the notes after them.", "values": {"host_band_gap_eV": 4.61, "stable_charges": null, "transition_levels": [{"charges": "+2/0", "above_valence_band_eV": null, "below_conduction_band_eV": null}, {"charges": "0/-2", "above_valence_band_eV": 1.09, "below_conduction_band_eV": 3.51}]}, "structure": {"cell": {"a": 7.175, "b": 5.821, "c": 19.715, "beta": 97.55}, "sites": [["Sr", "4e", 0.0019, 0.2499, 0.3651], ["Sr", "4e", 0.2115, 0.2205, 0.5463], ["Sr", "4e", 0.3611, 0.7162, 0.7906], ["Sr", "4e", 0.4738, 0.7516, 0.0966], ["Al", "4e", 0.2321, 0.7163, 0.4428], ["Nb", "4e", 0.1609, 0.2406, 0.7111], ["O", "4e", 0.0026, 0.5108, 0.7442], ["O", "4e", 0.049, 0.7099, 0.8747], ["O", "4e", 0.1604, 0.699, 0.0219], ["O", "4e", 0.2526, 0.0844, 0.9431], ["O", "4e", 0.2885, 0.0333, 0.1617], ["O", "4e", 0.2964, 0.5097, 0.1786], ["O", "4e", 0.3212, 0.2239, 0.2948], ["O", "4e", 0.439, 0.6589, 0.9216]], "relaxed_in": "r²SCAN", "starting_structure": "a calculated one from the Materials Project"}, "ground_state": {"method": "r²SCAN", "program": "our DFT code", "energy_above_hull_meV_per_atom": 5, "magnetic_order": "none"}, "notes_on_the_results": {"notes": ["Charges from +2 to −2 were calculated, in a supercell of 112 atoms whose images lie 9.2 Å apart. There, at one mean-value k-point, away from Γ, VASP relaxed 60 defect structures with PBEsol, and then, with r²SCAN, the best at each charge that the defect held. A relaxation stops, often at its first step in the second functional, once it is predicted to gain under 4 meV more in the first or 8 meV in the second, and that gain is counted. One that runs out of steps may have up to 50 meV left. The size correction (after Kumagai and Oba) uses a static permittivity of 16 to 43 by axis. Of three sites it is on the one that is lowest at a charge of −2, by 0.27 and 0.28 eV in PBEsol. Its other charges were started only there, and on another site its levels may differ. Of the four sites that Sr has, only three were calculated.", "VASP then ran HSE06 on four of the defect's structures and on the perfect cell, with the atoms held. Those are the states that were stable in r²SCAN or might become so, and the hybrid hasn't tested any other charge. The valence-band top is the perfect cell's highest level, moved by r²SCAN's step from its k-point to the true top, and the gap of 4.6 eV is HSE06's by our DFT code.", "As the Fermi level rises through the gap, the defect's charge seems to go from +2 to 0, then −2. (+2/0) isn't settled: at a charge of +1, its electron might trap itself in so polar a crystal, and no distortion that would trap it was calculated. Whatever that state's energy, the charges +2 and 0 cross 0.86 eV above the valence-band top and 3.75 eV below the conduction-band bottom. The charge of 0 may not be stable at all, since the state at a charge of +1 may lie lower. (0/−2) lies 1.09 eV above the valence-band top and 3.51 eV below the conduction-band bottom. It takes more than one electron at once (negative U), and there the charge −1 lies 0.31 eV higher.", "Counting from the valence-band top, the study from r²SCAN's energies, in the same gap, has (+2/−1) unsettled at 0.76 eV; (−1/−2) at 1.30 eV. That study's energy at a charge of −1 isn't plain r²SCAN's, whose self-interaction tends to spread a carrier. The trapped hole's energy is taken from its orbital, as calculated in the same structure without that carrier.", "At a charge of −2, its 10 nearest O (at first 2.58 to 3.12 Å away) move by up to 0.6 Å outwards. At a charge of 0, one O atom nearby moves 1.1 Å, and then has 1 O at 1.52 Å, while one other O atom moves 0.7 Å. At a charge of +2, one O atom nearby moves 2.2 Å towards the site, and then has 2 O at 1.49 Å.", "At a charge of +2, HSE06 leaves a force of 1.6 eV/Å, net of any in the perfect cell, on an atom, so that state might gain up to some tenths of an eV by relaxing. With self-interaction taken out, the study in r²SCAN traps a hole 1.30 eV from the valence-band top, at a charge of −1. Methods can differ by half an eV or more on such a carrier, even on one structure.", "At a charge of +2, +1 and 0 at least one starting structure didn't settle, or rearranged the whole cell, and is left out. At a charge of 0 or above, the vacancy's holes can bond the anions around it in many ways. So further starting structures brought those anions together, or moved one towards the empty site. The most promising new structures, if any, were also relaxed in r²SCAN, and count where it finds them clearly lower. A still lower one isn't ruled out."]}, "run_times": {"this_property": ["Our DFT code, r²SCAN single point (56 atoms, 12 k-points): 9 s on 16 vCPUs (AMD EPYC).", "Our DFT code, HSE06 single point with band energies (56 atoms, 8 k-points, bands at 1 k-point): 3.5 min on 32 vCPUs (Intel Xeon).", "Our DFT code, r²SCAN single point with band energies (56 atoms, 24 k-points, bands at 4 k-points): 17 s on 16 vCPUs (AMD EPYC).", "Our DFT code, r²SCAN DFPT Γ-point phonons, permittivity and Born charges with their ground state (56 atoms, 12 k-points, further k-points of its own for the field's response): 4.1 min on 16 vCPUs (AMD EPYC).", "pydefect, finite-size charge corrections, 45 runs: 2 to 9 s each on 4 vCPUs, summing to 2.1 min.", "Its runs, timed or not, include those on the perfect crystal, and the semilocal search for the defect's structures."]}}